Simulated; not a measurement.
{"formula": "ScIr3B2", "space_group": "P6/mmm", "property": "magnetic moments under pressure", "method": {"name": "r²SCAN, from cells of slightly less and more volume with the shape and atoms relaxed, at 0 K", "program": "dft", "known_error": "In our tests of r²SCAN on three strongly magnetic metals, the net moment's fall with pressure was within 12% of the measured one in two of them, but three times too small in YFe₂, and in 29 crystals whose d ln m/d ln V was 1 or more, another meta-GGA found no magnetic order in half, and typically differed by a factor of two in the rest."}, "notes": ["The values leave out spin–orbit coupling.", "The remaining notes are on the crystal's structure and ground state.", "r²SCAN can give a metal moments that are too large, or that the real one lacks, and can choose the wrong order."], "caution": "The crystal's structure or ground state is in some doubt; see the notes after the results.", "structure": {"cell": {"a": 5.54, "c": 2.901}, "sites": [["Sc", "1a", 0, 0, 0], ["Ir", "3g", 0.5, 0, 0.5], ["B", "2c", "1/3", "2/3", 0]], "relaxed_in": "r²SCAN", "starting_structure": "a calculated one from the Materials Project"}, "values": {"log_moment_slope_with_log_volume": null, "hydrostatic_bulk_modulus_GPa": null}, "ground_state": {"method": "r²SCAN", "program": "dft", "energy_above_hull_meV_per_atom": 57, "magnetic_order": "antiferromagnetic", "kind_of_order_is_decided_in_this_method": false}, "notes_on_the_results": {"notes": ["The moments end in another state, even with no strain, so the numbers that follow may be far off, and don't count as results. With 2% less and more volume (steps of 0.02 in ln V), and the shape and atoms relaxed, in the same magnetic order, the pressure changes by +5.67 and −5.18 GPa, which is a bulk modulus of 271 GPa. Each 1% of volume changes a by 0.36% and c by 0.28%. The integral of the spin density's size, which is 0.06 μB per atom, changes by −0.90% when squeezed and by +1.09% when stretched, but some spins turn over, so no slope is given.", "The remaining notes are on the crystal's structure and ground state.", "The magnetic order is undecided, since the lowest states are too close to rank with confidence."]}, "run_times": {"this_property": ["r²SCAN relaxation in a fixed cell, 8 runs (12 atoms, 560 k-points, spin-polarised): from 21 s (1 step) to 38 s (3 steps) on 16 vCPUs, summing to 3.8 min."]}}